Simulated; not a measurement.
{"title": "A matched pair for the selective deposition of Co: Co(CO)₃(NO), with no inhibitor, on Cu(111) and on SiO₂", "precursor": "Co(CO)₃(NO) [tricarbonyl(nitrosyl)cobalt]", "co-reactant": "H₂ [hydrogen]", "series": ["Selective deposition: Co(CO)₃(NO) [tricarbonyl(nitrosyl)cobalt], with no inhibitor, on two surfaces. The first is each member in turn, and the second is amorphous SiO₂ with 4.1 OH per nm²", "Selective deposition: each precursor, with no inhibitor, on two surfaces. The first is bare Cu(111), and the second is amorphous SiO₂ with 4.1 OH per nm²"], "method": "Plane-wave PAW DFT, on periodic slabs. Learned potentials quenched any glass and proposed the poses and paths, and r²SCAN+rVV10 refined the lowest, so it gives the structures, bond lengths and charges. The other functionals' energies are single points on those structures, with hybrids only where the slab has a gap. A lower pose or path may exist, and only a few sorts of first reaction were searched.", "known_errors": "Such calculations failed our test of whether they predict a measured selectivity. A kinetic rule, which we fixed beforehand, turned their energies into a call of growth on one surface, on the other, or with no selectivity. It was right for 22 of 50 published cases (44%), where always saying “no selectivity” is right for 25. Of the 25 selective cases it got 6 and had 3 backwards, and it called 9 of the other 25 selective. Where all the functionals agreed it was right for 19 of 38. On 24 further cases it got 11, as does that same guess. This tests the slabs, the energies and that rule together, and says nothing of any one energy's accuracy. The simpler comparisons of rates that are given here weren't tested themselves, and neither they nor the methods' agreement should be read as a forecast of whether or where a film grows. Each surface is one small, ideal patch, which is taken to stay as it is. A rate is that of the most reactive site that was found, however scarce, so a face with few such sites can seem as reactive as one with many. Steps, grain boundaries, dirt, later reactions, the precursor's decomposition in the gas and the growth of nuclei are left out, so a ratio of first steps' rates isn't a film's selectivity. This method's transition states missed our check against measurements: r²SCAN+rVV10 put 18 of 19, mostly of small molecules on silicon and metals, lower against the gas than experiments do, and was off by 0.38 eV on average (76% of their mean size, or 3.7 decades in a rate at 250 °C), and rev-vdW-DF2 by 0.30 eV (59%). A second check judged r²SCAN+rVV10's mean errors by pass marks that we fixed beforehand. Its measurements are mostly of small molecules, and its desorptions mostly of weakly bound ones, near 200 K. The 55 free-energy barriers to desorption from metals were 22% off, mostly too high, which passes, but is no better than guessing one value for all (rev-vdW-DF2 was 30% off, mostly too low, and misses). Without Au and Ag r²SCAN+rVV10's error is 32%, which would miss. The 31 on bare oxides and graphite were 18% off, which passes (rev-vdW-DF2 was 29% off, and misses). The 20 prefactors of desorption were 1.5 decades off, mostly too high, which only just passes, but is no better than guessing one value for all. The 16 free-energy barriers to a first reaction on metals were 26% off, mostly too low, which misses (rev-vdW-DF2 was 26% off, mostly too low, and misses). The 14 free-energy barriers to a layer's decomposition on metals were 51% off, mostly too high, which misses, and is no better than guessing one value for all (rev-vdW-DF2 was 50% off, and misses). The worst was four times too high, in a perfect layer that left its fragments no free site, and 3 more layers gave no value. The 10 chances that a precursor reacts at a collision were 4.2 decades off, too high in 8, which misses, and is no better than guessing one value for all (rev-vdW-DF2 was 4.0 decades off, too high in 8, and misses). About half of those references are our estimates from the dose that saturates a face, whereas the calculation is for its best site. The 12 chances that H₂ or CH₄ reacts at a collision with a metal were 1.6 decades off, too high in 12, which passes (rev-vdW-DF2 was 1.0 decades off, too high in 10, and passes). The 43 full layers' densities were 27% off, which misses. On metals the outcome was right for 42 of 43 molecules that react on heating, and 18 of 27 that leave whole, which misses. Another 5 of its slowest cases hadn't ended. No rate was checked for a precursor of Mo, Ru or Hf, on a native oxide, or for any precursor on a layer. The SiO₂ slab isn't in its lowest form. The values here count from the slab as it was prepared, unless they say otherwise.", "definitions": "Energies are electronic ones, in eV, with no zero-point term. A binding energy, a top and a reaction energy count from the surface and the molecule apart, and are negative where they lie lower. A reaction's top is its highest saddle, or what stands in for one, and its products may lie higher still. Its barrier is that top above the whole molecule's bound state, as it's given. No barrier was searched between that state and the gas or a path's start, so the desorption barrier is taken as the binding's size. A reaction's values are those of the site where its path was followed, and its product may lie lower at another. A table of the fastest reaction's rates takes each method's own fastest at each temperature. A star marks what is bound to the surface, and ·H a molecule or ligand that has taken up a hydrogen.", "rates": {"about": "Rates are by transition-state theory, from each named method's energies on r²SCAN+rVV10's structures, with a value for each temperature. The spread is the range of the methods' logarithms. rev-vdW-DF2 and optB88-vdW are close kin, so their agreement shows little. Gases are ideal, with their translation, rigid rotation, symmetry number and spin. Calculated vibrations are r²SCAN+rVV10's harmonic ones, of the whole molecule and of the surface's light atoms that it engages. A small imaginary one counts as real, and any under 50 cm⁻¹ is raised to that. Estimated vibrations come from a rule of ours, which turns a gas's rigid motions into soft vibrations and is fitted to calculated ones, so their prefactors are only typical ones. On 919 calculated states, most of them outside that fit, it misses the free energy's thermal part by 12% on average (about 13-fold in a rate at 280 °C), and by far more with bulky ligands, so it's shifted to match a like calculated state where there is one. Every site is taken to cover 0.2 nm², to match the calculated one, to ignore its neighbours and to trap each molecule that strikes it while it's empty. Desorption follows from that by detailed balance. “At once” marks a constant over kT/h, about 10¹³ s⁻¹, where this theory fails and no spread is given. A reaction's rate is how fast an unreacted site is converted for good, if that were its only reaction. A product can fall back until its by-product leaves, or until a further step uses it up, which is assumed to take a second. Only the time that a site spends unreacted is counted, so a rate can exceed that step's. An H atom that splits off an arriving molecule on a metal is assumed not to return. The rate includes the wait for a molecule, so it can't exceed the collisions, and methods that all reach that limit may still differ on the barrier. Tunnelling, other conformers and a weakly bound molecule's free gliding are left out, so the spread isn't the whole error. These are single steps on an ideal face, and not rates of growth.", "celsius": [150, 250, 350], "pressures_Pa": {"precursor": 10, "co-reactant": 100}}, "surfaces": {"Cu(111)": {"is": "bare Cu(111)", "work_function_eV": {"r²SCAN+rVV10": 4.93}}, "SiO₂": {"is": "amorphous SiO₂ with 4.1 OH per nm²", "note": "This is one patch of 1.5 nm² of one glass, whose sites differ from each other and from other patches'. It has strained small rings, and hollows about 5 Å deep.", "slab's_band_edges_from_the_vacuum_eV": {"r²SCAN+rVV10": {"highest_filled": -8.15, "lowest_empty": -1.93}, "HSE06-D3(BJ)": {"highest_filled": -9.09, "lowest_empty": -1.75}}}}, "precursor_on_the_clean_surfaces": {"SiO₂": {"cell": "1.45 nm², 101 atoms before the gas, 1×1 k-points and 540 eV", "whole_molecule": {"held_by": "1 hydrogen bond between its O and the face's H", "shortest_distances_Å": {"its O to the face's H": 1.9}, "bader_charge_of_the_bound_molecule_e": 0.01, "binding_energy_eV": {"r²SCAN+rVV10": -0.7, "rev-vdW-DF2": -0.58, "optB88-vdW": -0.87, "HSE06-D3(BJ)": -0.76, "ωB97M-V": -0.69, "spread": "0.29 eV (41%)"}, "vibrations": "calculated", "desorption": {"log10_prefactor_per_second_at_250_C": 17.6, "log10_rate_constant_per_second": {"r²SCAN+rVV10": [10.5, 11.9, 12.8], "rev-vdW-DF2": [12.0, "at once", "at once"], "optB88-vdW": [8.6, 10.3, 11.5], "HSE06-D3(BJ)": [9.9, 11.4, 12.4], "ωB97M-V": [10.6, 12.0, 12.9], "spread": [3.4, null, null]}}}, "fastest_reaction_by_r²SCAN+rVV10_at_250_C": {"equation": "Co(CO)₃(NO) → Co(CO)₂(NO)* + CO", "sort": "loss of its CO to the gas", "lengths_at_its_top_Å": {"Co–C, parting": 2.87, "Co–O, forming": 2.42}, "barrier_eV": {"r²SCAN+rVV10": 1.59, "rev-vdW-DF2": 1.5, "optB88-vdW": 1.44, "HSE06-D3(BJ)": 1.38, "ωB97M-V": 1.09, "spread": "0.50 eV (31%)"}, "top_eV": {"r²SCAN+rVV10": 0.89, "rev-vdW-DF2": 0.92, "optB88-vdW": 0.57, "HSE06-D3(BJ)": 0.62, "ωB97M-V": 0.4, "spread": "0.52 eV (58%)"}, "reaction_energy_with_the_by_product_in_the_gas_eV": {"r²SCAN+rVV10": 0.9, "rev-vdW-DF2": 0.9, "optB88-vdW": 0.66, "HSE06-D3(BJ)": 0.65, "ωB97M-V": 0.47, "spread": "0.43 eV (48%)"}, "desorption_barrier_of_the_by_product_eV": {"r²SCAN+rVV10": 0.12, "rev-vdW-DF2": 0.09, "optB88-vdW": 0.14, "HSE06-D3(BJ)": 0.12, "ωB97M-V": 0.12, "spread": "0.05 eV (42%)"}, "vibrations": "calculated", "log10_prefactor_per_second_at_250_C": 14.4}}}, "co_reactant_on_the_clean_surface": {"Cu(111)": {"cell": "0.88 nm², 64 atoms before the gas, 4×4 k-points and 510 eV", "whole_molecule": {"held_by": "no bond or hydrogen bond, going by distances", "shortest_distances_Å": {"its H to the face's Cu": 2.99}, "bader_charge_of_the_bound_molecule_e": -0.01, "binding_energy_eV": {"r²SCAN+rVV10": -0.04, "rev-vdW-DF2": -0.04, "optB88-vdW": -0.06, "spread": "0.02 eV"}, "vibrations": "calculated", "desorption": {"log10_prefactor_per_second_at_250_C": 11.4, "log10_rate_constant_per_second": {"r²SCAN+rVV10": [11.9, 11.8, 11.7], "rev-vdW-DF2": [12.0, 11.9, 11.8], "optB88-vdW": [11.8, 11.7, 11.6], "spread": [0.2, 0.2, 0.2]}}}, "fastest_reaction_by_r²SCAN+rVV10_at_250_C": {"equation": "H₂ → H* + H*", "doubts": ["Some of these results are doubtful; see the notes after them."], "sort": "scission of its H–H bond", "lengths_at_its_top_Å": {"H–H, parting": 0.91}, "bader_charge_of_the_gas's_atoms_at_its_end_e": -0.6, "barrier_eV": {"r²SCAN+rVV10": 0.37, "rev-vdW-DF2": 0.57, "optB88-vdW": 0.68, "spread": "0.31 eV (84%)"}, "top_eV": {"r²SCAN+rVV10": 0.33, "rev-vdW-DF2": 0.53, "optB88-vdW": 0.62, "spread": "0.29 eV (88%)"}, "reaction_energy_eV": {"r²SCAN+rVV10": -0.73, "rev-vdW-DF2": -0.38, "optB88-vdW": -0.28, "spread": "0.45 eV (62%)"}, "vibrations": "calculated", "log10_prefactor_per_second_at_250_C": 9.6, "notes_on_the_results": {"doubts": ["By r²SCAN+rVV10 at 250 °C its H could return within a second, so its rate holds only if that H is carried off.", "Its reaction energy is that of a lower form of the product, to which no way was calculated."]}}, "log10_rate_of_the_fastest_reaction_per_site_per_second": {"r²SCAN+rVV10": [0.7, 1.4, 1.8], "rev-vdW-DF2": [-1.7, -0.6, 0.2], "optB88-vdW": [-2.8, -1.5, -0.6], "spread": [3.5, 2.9, 2.4]}}}, "comparison": {"about": "These are calculated steps on ideal slabs, and no forecast of whether or where a film grows, even where the methods agree. A rule that we built on such steps called 22 of 50 published cases of selective deposition rightly (44%), where always saying “no selectivity” gets 25. What follows comes from the same states as the rates above. The precursor's uptake is how often an empty site gains it for at least a second. Where the bound molecule stays that long, every collision is assumed to count, less any that a calculated saddle before that state turns back. Otherwise it's the collisions times the chance of its likeliest reaction that leaves its central atom there. It has a range where a product can fall back or carry that atom off, or where the whole molecule, if it ignored its neighbours, would fill most sites but leaves within a second, as the further step that uses that state up takes a second or no time. Where r²SCAN+rVV10 has a by-product leave within that second, its calculated exit is the further step, and gives no range.", "log10_of_the_precursor's_uptake_on_Cu(111)_over_that_on_SiO₂": {"r²SCAN+rVV10": [14.7, "11.2 to 12.6", "8.7 to 11.0"], "rev-vdW-DF2": ["11.2 to 14.9", "6.4 to 12.0", "3.2 to 10.0"], "optB88-vdW": ["7.3 to 10.7", "3.3 to 8.8", "0.5 to 7.2"], "spread": [7.4, 7.9, 8.2]}, "at_250_C": "By r²SCAN+rVV10, on Cu(111) the precursor is taken up by reacting (Co(CO)₃(NO) → O* + C₃CoNO₃*), at about 10^3 s⁻¹, or at about 10^4 s⁻¹ if the product of another path (Co(CO)₃(NO) → Co(CO)₂(NO)* + CO*), which can fall back, is used up at once. On SiO₂ the precursor is taken up by reacting (Co(CO)₃(NO) → Co(CO)₂(NO)* + CO), at about 10^-8 s⁻¹. Its calculated uptake is at least tenfold faster on Cu(111) by all 3 methods."}, "run_times": {"about": "Measured hours of all the calculations that this pair draws on, most of which other records share. A card is a GPU.", "programs": ["dft", "dft", "PET-MAD-S 1.6.0", "dft-python", "simple-dftd3 1.7"], "r²SCAN+rVV10": {"core_hours": 639.82}, "rev-vdW-DF2": {"core_hours": 44.62}, "optB88-vdW": {"core_hours": 40.73}, "HSE06-D3(BJ)": {"core_hours": 17.93}, "ωB97M-V": {"core_hours": 111.12, "card_hours": 0.01}, "searches, and other runs": {"core_hours": 144.7, "card_hours": 0.05}}}